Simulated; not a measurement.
{"material": "amorphous SiO₂/largely crystalline HfO₂ with an oxide layer of 75% Zr and 25% Al", "family": "dipole layers between amorphous silica and largely crystalline hafnia", "design": {"dopant": "Zr", "codopant": "Al", "share": 25}, "added_cations_1e14_per_cm2": {"Al": 1.81, "Zr": 5.44}, "method": "Learned potentials made this structure. NEP89 quenched the two films, and PET-MAD relaxed them, and then, with every mass set to 25 u, melted the middle of the stack at 5000 K, held it at 3200 K for 4.5 ps, cooled it to 1400 K in 9 ps and then to 100 K, and relaxed it. r²SCAN at 500 eV (PAW, Γ point, dipole correction) then relaxed it for up to 12 steps, towards 0.12 eV/Å. Atoms tagged 0 stayed where the potentials put them, and those tagged 2 moved as one body. The undoped stacks' and crystalline oxides' values were calculated beforehand in the DFT code, with the same PAW files. A threshold shift is the vacuum step of a blank, which is the same stack with a layer of HfO₂, less this stack's.", "check_against_measurements": "This method missed its check: for six elements, differences between mean shifts were 0.32 V off, where 0.25 was allowed and predicting no change gives 0.44. That supports a large change's direction, and not its size. The other quantities are unchecked. Measured with Al alone, in other stacks: +40 mV for each 10¹⁴/cm² (Suarez-Segovia et al., IEEE Electron Device Letters), and +0.12 V for 0.56 nm of its oxide (Zheng et al., IEEE Transactions on Electron Devices, 2022). No measured shift was compared for Zr.", "limits": "There is no silicon channel, gate metal or fixed charge, and the layer was put at the interface by hand. The potentials have no explicit long-range electrostatics. PET-MAD's energies favour large dipoles more than r²SCAN's do, so it probably exaggerates differences between layers. The slab's free faces can set its gap. The melt's height is fixed by an assumed volume for each oxide, which the added thickness mostly repeats.", "note": "This is one small glass. Its step scatters from glass to glass by 0.6 to 1.2 V, depending on the layer, so only the mean of many is a prediction. A state's shares are as the DFT code divides it among the atoms, and another division would give other shares.", "zero_of_the_shifts": "The blank only adds HfO₂ to HfO₂, which should shift nothing, yet its vacuum step lies 0.26 ± 0.05 V from that of the stack with no layer, for an unknown cause. So the zero of these shifts is unsure by about that much, and those from the blank were mostly more negative than the measured ones. This layer's mean shift is negative from the blank and positive from the stack with no layer, so the calculation doesn't show which way it moves a threshold.", "threshold_shift_of_all_cells_V": {"mean": -0.049, "standard_error": 0.066, "cells": 128, "mean_from_the_stack_with_no_layer": 0.216}, "r2SCAN": {"vacuum_step_hafnia_less_silica_eV": -1.919, "slab_gap_eV": 4.248, "highest_filled_state_shares": {"O": 0.95, "Si": 0.02, "Hf": 0.01, "Zr": 0.02, "Al": 0.0}, "lowest_empty_state_shares": {"O": 0.39, "Si": 0.0, "Hf": 0.46, "Zr": 0.15, "Al": 0.0}, "threshold_shift_V": 0.275, "largest_force_left_eV_per_angstrom": 0.053, "dopants": {"Al": {"effective_coordination_number": 4.34, "oxygen_bond_angstrom": 1.828, "share_of_its_oxygens_on_Si": 0.25, "share_of_its_oxygens_on_Hf": 0.62}, "Zr": {"effective_coordination_number": 5.97, "oxygen_bond_angstrom": 2.126, "share_of_its_oxygens_on_Si": 0.29, "share_of_its_oxygens_on_Hf": 0.71}}, "Si_O_Si_bridges": 42, "oxygens_on_one_Si": 12, "O_O_bonds": 0}, "structure_from_the_learned_potentials": {"cell_angstrom": [10.5, 10.5, 29.0], "elements": "O O O O O O Si Si Si O O O Si O Si Si Si Si O O O O O Si O O O Si O O Si O O O Si O O O Si O O Si O O O O O Si Si O Si O O O O O Si O O Si O Si O Si Si Si O O Si O O O O Hf Hf O Hf Hf O O Hf O O O Hf O O O O O O O Hf O Hf O O O O O Hf Hf O O O Hf Hf Hf O Hf O Hf O O O Hf O Hf O O O O O Hf O O O O O Hf O O Hf O Hf O O O Hf O O Hf Hf O Zr Al Zr O O O O Zr O O O O O O O Al O O O Zr Zr Zr O", "tags": "11001100000011010001100001110101101101101100000100001011100001010101011112222112122221212122212121222122211211112112121221211112221211111111221211111111111111111111111", "positions_angstrom": [[1.897, 9.908, 16.169], [2.838, 4.682, 10.158], [2.245, 6.961, 6.129], [9.739, 0.756, 5.342], [0.977, 8.126, 12.054], [6.756, 10.076, 10.542], [4.377, 3.445, 6.91], [8.325, 4.834, 6.691], [2.793, 5.748, 7.057], [3.972, 4.904, 6.278], [1.731, 2.239, 8.98], [9.006, 8.667, 5.67], [3.217, 0.852, 11.424], [8.569, 4.071, 11.949], [6.05, 4.673, 8.918], [7.776, 0.091, 11.762], [5.438, 9.182, 6.746], [8.047, 7.608, 6.467], [8.058, 1.578, 7.113], [2.749, 2.42, 11.34], [3.272, 7.151, 11.024], [2.16, 9.079, 7.88], [0.265, 2.458, 6.919], [9.608, 6.411, 8.702], [4.755, 3.789, 8.47], [6.977, 3.791, 9.927], [6.63, 2.051, 14.827], [0.431, 9.584, 11.553], [3.973, 8.956, 6.071], [2.182, 2.221, 14.842], [6.451, 1.424, 6.991], [9.334, 9.957, 11.82], [5.726, 3.526, 16.716], [10.213, 9.863, 7.549], [9.86, 4.96, 11.448], [0.522, 3.901, 10.923], [1.187, 9.284, 5.472], [5.332, 5.847, 9.806], [6.01, 3.376, 13.979], [9.506, 5.06, 7.803], [9.465, 5.961, 10.228], [2.453, 7.488, 12.445], [5.422, 9.258, 8.39], [1.712, 4.614, 7.529], [3.032, 2.526, 6.796], [6.487, 8.022, 6.34], [5.645, 2.652, 6.279], [3.687, 6.058, 9.893], [9.346, 2.083, 6.253], [3.34, 6.514, 8.37], [2.411, 8.58, 6.344], [6.914, 4.845, 7.537], [7.009, 10.41, 13.168], [8.411, 7.38, 8.076], [0.511, 9.57, 9.94], [10.164, 0.882, 16.398], [1.93, 3.336, 10.295], [0.404, 7.352, 8.473], [8.251, 6.157, 5.754], [1.647, 2.975, 7.551], [6.047, 0.08, 6.187], [0.311, 10.033, 15.66], [5.942, 1.275, 8.524], [7.379, 3.137, 11.351], [10.173, 9.781, 5.928], [5.58, 10.473, 9.474], [8.738, 3.546, 5.769], [4.126, 0.308, 10.191], [0.667, 8.96, 8.493], [10.061, 5.807, 12.778], [7.758, 4.014, 18.02], [4.039, 0.718, 12.785], [0.714, 6.534, 18.01], [2.358, 4.308, 22.125], [9.356, 4.302, 22.132], [0.607, 0.166, 21.834], [0.612, 6.891, 23.227], [7.513, 7.806, 19.582], [5.875, 9.24, 19.901], [7.61, 5.417, 21.847], [9.272, 10.409, 18.128], [7.61, 0.168, 21.841], [5.861, 5.748, 23.658], [0.591, 2.888, 21.643], [4.108, 1.638, 23.227], [1.854, 1.952, 17.469], [2.357, 0.498, 23.644], [2.131, 4.154, 19.978], [5.855, 2.936, 23.611], [2.453, 9.248, 19.95], [2.367, 8.191, 23.59], [4.126, 8.14, 21.638], [0.603, 1.64, 23.226], [0.616, 9.598, 18.322], [4.117, 6.893, 23.226], [0.412, 3.973, 17.86], [9.362, 8.189, 23.604], [2.406, 6.767, 19.773], [2.363, 5.752, 23.65], [2.35, 2.938, 23.593], [5.862, 9.553, 22.122], [0.64, 7.938, 19.539], [9.358, 0.493, 23.651], [4.111, 0.168, 21.832], [5.867, 8.19, 23.601], [7.75, 2.641, 19.518], [5.916, 10.382, 18.076], [5.861, 4.302, 22.134], [4.182, 9.211, 17.986], [3.817, 2.592, 16.305], [7.655, 9.184, 18.072], [4.278, 2.407, 19.635], [5.853, 0.493, 23.649], [9.541, 1.51, 19.325], [4.307, 1.23, 17.859], [7.606, 1.639, 23.234], [9.629, 9.023, 16.205], [9.358, 9.552, 22.124], [6.046, 1.361, 19.655], [9.365, 5.746, 23.656], [4.116, 2.889, 21.645], [2.434, 1.444, 19.821], [4.114, 5.415, 21.842], [2.416, 4.345, 14.186], [9.289, 6.092, 16.204], [5.908, 3.926, 19.925], [9.398, 3.983, 20.004], [9.349, 2.936, 23.609], [7.604, 2.886, 21.648], [2.36, 9.557, 22.118], [9.289, 9.285, 19.988], [0.608, 5.414, 21.841], [4.145, 7.814, 19.516], [6.531, 9.674, 15.924], [0.775, 2.7, 19.521], [5.848, 6.636, 19.81], [4.12, 6.342, 17.929], [3.898, 3.784, 18.24], [2.354, 5.32, 18.261], [7.903, 7.098, 14.346], [0.606, 8.139, 21.641], [7.614, 6.893, 23.233], [9.38, 5.407, 18.072], [7.616, 8.137, 21.643], [8.935, 5.241, 14.395], [7.383, 2.823, 16.41], [2.729, 10.447, 14.138], [3.118, 8.602, 13.423], [1.763, 0.111, 11.859], [0.469, 4.182, 14.514], [8.976, 3.326, 15.794], [0.47, 2.819, 16.06], [7.002, 4.549, 14.424], [4.375, 0.711, 15.298], [9.274, 6.77, 19.566], [4.422, 3.568, 14.364], [7.256, 6.634, 17.679], [7.541, 1.374, 17.601], [7.988, 1.653, 11.304], [6.069, 0.32, 14.614], [2.455, 6.049, 13.227], [2.587, 4.464, 16.168], [0.595, 10.212, 14.105], [7.881, 7.936, 16.014], [2.507, 10.478, 18.175], [5.761, 5.098, 18.2], [6.114, 3.155, 12.373]]}, "structure_after_r2SCAN": {"cell_angstrom": [10.5, 10.5, 29.0], "elements": "O O O O O O Si Si Si O O O Si O Si Si Si Si O O O O O Si O O O Si O O Si O O O Si O O O Si O O Si O O O O O Si Si O Si O O O O O Si O O Si O Si O Si Si Si O O Si O O O O Hf Hf O Hf Hf O O Hf O O O Hf O O O O O O O Hf O Hf O O O O O Hf Hf O O O Hf Hf Hf O Hf O Hf O O O Hf O Hf O O O O O Hf O O O O O Hf O O Hf O Hf O O O Hf O O Hf Hf O Zr Al Zr O O O O Zr O O O O O O O Al O O O Zr Zr Zr O", "tags": "11001100000011010001100001110101101101101100000100001011100001010101011112222112122221212122212121222122211211112112121221211112221211111111221211111111111111111111111", "positions_angstrom": [[2.028, 9.683, 15.958], [2.88, 4.654, 10.16], [2.245, 6.961, 6.129], [9.739, 0.756, 5.342], [1.062, 8.04, 12.022], [6.814, 10.057, 10.46], [4.377, 3.445, 6.91], [8.325, 4.834, 6.691], [2.793, 5.748, 7.057], [3.972, 4.904, 6.278], [1.731, 2.239, 8.98], [9.006, 8.667, 5.67], [3.276, 0.847, 11.366], [8.628, 4.019, 11.908], [6.05, 4.673, 8.918], [7.867, 0.019, 11.663], [5.438, 9.182, 6.746], [8.047, 7.608, 6.467], [8.058, 1.578, 7.113], [2.754, 2.41, 11.35], [3.332, 7.115, 10.995], [2.16, 9.079, 7.88], [0.265, 2.458, 6.919], [9.608, 6.411, 8.702], [4.755, 3.789, 8.47], [7.02, 3.769, 9.879], [6.765, 1.829, 14.658], [0.516, 9.521, 11.575], [3.973, 8.956, 6.071], [2.322, 1.976, 14.68], [6.451, 1.424, 6.991], [9.411, 9.894, 11.778], [5.884, 3.209, 16.574], [10.213, 9.863, 7.549], [9.906, 4.926, 11.381], [0.534, 3.874, 10.824], [1.187, 9.284, 5.472], [5.36, 5.841, 9.807], [6.123, 3.175, 13.878], [9.506, 5.06, 7.803], [9.452, 5.961, 10.225], [2.525, 7.378, 12.409], [5.422, 9.258, 8.39], [1.712, 4.614, 7.529], [3.032, 2.526, 6.796], [6.487, 8.022, 6.34], [5.645, 2.652, 6.279], [3.718, 6.032, 9.869], [9.346, 2.083, 6.253], [3.34, 6.514, 8.37], [2.411, 8.58, 6.344], [6.914, 4.845, 7.537], [7.1, 10.239, 13.043], [8.411, 7.38, 8.076], [0.569, 9.545, 9.953], [10.322, 0.624, 16.207], [1.96, 3.321, 10.269], [0.404, 7.352, 8.473], [8.251, 6.157, 5.754], [1.647, 2.975, 7.551], [6.047, 0.08, 6.187], [0.443, 9.782, 15.452], [5.942, 1.275, 8.524], [7.459, 3.07, 11.264], [10.173, 9.781, 5.928], [5.608, 10.468, 9.447], [8.738, 3.546, 5.769], [4.149, 0.325, 10.118], [0.667, 8.96, 8.493], [10.192, 5.709, 12.726], [7.937, 3.747, 17.8], [4.155, 0.68, 12.683], [0.894, 6.245, 17.796], [2.562, 3.976, 21.898], [9.559, 3.969, 21.904], [0.81, -0.166, 21.607], [0.815, 6.559, 23.0], [7.677, 7.499, 19.359], [6.057, 8.921, 19.675], [7.813, 5.084, 21.62], [9.456, 10.119, 17.933], [7.813, -0.165, 21.614], [6.064, 5.415, 23.431], [0.794, 2.556, 21.416], [4.311, 1.306, 22.999], [2.003, 1.684, 17.299], [2.56, 0.166, 23.417], [2.302, 3.848, 19.761], [6.059, 2.604, 23.384], [2.646, 8.938, 19.726], [2.57, 7.859, 23.363], [4.329, 7.808, 21.411], [0.806, 1.307, 22.999], [0.802, 9.298, 18.107], [4.32, 6.561, 22.999], [0.578, 3.686, 17.649], [9.566, 7.856, 23.377], [2.592, 6.468, 19.561], [2.566, 5.419, 23.423], [2.553, 2.606, 23.366], [6.065, 9.221, 21.895], [0.824, 7.639, 19.315], [9.562, 0.161, 23.424], [4.314, -0.165, 21.605], [6.07, 7.857, 23.374], [7.944, 2.353, 19.29], [6.093, 10.088, 17.844], [6.065, 3.97, 21.907], [4.36, 8.918, 17.761], [3.952, 2.348, 16.148], [7.842, 8.907, 17.874], [4.49, 2.099, 19.419], [6.056, 0.161, 23.422], [9.736, 1.222, 19.113], [4.477, 0.939, 17.671], [7.809, 1.307, 23.006], [9.78, 8.761, 15.987], [9.561, 9.22, 21.897], [6.252, 1.05, 19.444], [9.568, 5.414, 23.428], [4.319, 2.556, 21.418], [2.639, 1.125, 19.612], [4.317, 5.083, 21.614], [2.554, 4.149, 14.004], [9.426, 5.863, 16.034], [6.102, 3.608, 19.705], [9.579, 3.689, 19.78], [9.552, 2.604, 23.382], [7.807, 2.554, 21.421], [2.563, 9.225, 21.891], [9.488, 8.976, 19.769], [0.811, 5.082, 21.614], [4.328, 7.511, 19.288], [6.663, 9.438, 15.767], [0.989, 2.378, 19.282], [6.022, 6.315, 19.623], [4.298, 6.053, 17.714], [4.056, 3.503, 18.052], [2.534, 5.034, 18.053], [7.994, 6.83, 14.167], [0.809, 7.806, 21.414], [7.817, 6.561, 23.006], [9.577, 5.112, 17.874], [7.819, 7.805, 21.416], [9.053, 4.988, 14.249], [7.55, 2.568, 16.223], [2.859, 10.321, 13.993], [3.256, 8.465, 13.36], [1.879, 0.041, 11.816], [0.62, 3.91, 14.295], [9.136, 3.071, 15.59], [0.618, 2.555, 15.85], [7.111, 4.326, 14.379], [4.522, 0.484, 15.166], [9.447, 6.475, 19.343], [4.54, 3.352, 14.258], [7.369, 6.378, 17.473], [7.734, 1.11, 17.39], [8.096, 1.595, 11.236], [6.188, 0.106, 14.481], [2.528, 5.915, 13.155], [2.706, 4.219, 15.991], [0.702, 10.005, 13.898], [8.016, 7.67, 15.821], [2.692, 10.182, 17.966], [5.936, 4.816, 17.995], [6.186, 3.04, 12.266]]}, "run_times": ["melt and quench of 2 cells with the learned potential PET-MAD, 64 runs (167 atoms): 2,811 to 7,148 s each on 4 vCPUs (AMD EPYC, Intel Xeon).", "r²SCAN relaxation, 128 runs (167 atoms): 130 to 963 s each on 16 vCPUs (AMD EPYC, Intel Xeon).", "HSE06 single point, 4 runs (167 atoms): 444 to 1,041 s each on 16 vCPUs (AMD EPYC, Intel Xeon)."]}